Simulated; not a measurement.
{"formula": "Y3ScO6", "space_group": "R-3", "property": "point defect", "of": {"defect": "Zr on Y's site"}, "method": {"name": "DD-RSH-CAM supercell at one k-point, with the atoms relaxed from where r²SCAN left them after a search in PBEsol, and corrected for its size, with r²SCAN's changes of energy in a larger supercell of 180 atoms", "program": "VASP 6.6.1, with our DFT code for the band gap and the permittivities, and pydefect 0.10.1 for the correction", "known_error": "Seventeen donors' levels were 0.19 eV from measured ones on average, but the six deeper than 0.1 eV were 0.4 off and the worst 1.7; those tests had no larger supercell and no relaxation in the hybrid."}, "notes": ["Charges from +1 to −3 were calculated, in a supercell of 80 atoms whose images lie 11.0 Å apart. There, at one mean-value k-point, away from Γ, VASP relaxed 34 defect structures with PBEsol, and then, with r²SCAN, the best at each charge that the defect held. A relaxation stops, often at its first step in the second functional, once it is predicted to gain under 4 meV more in the first or 8 meV in the second, and that gain is counted. One that runs out of steps may have up to 50 meV left. The size correction (after Kumagai and Oba) uses a static permittivity of 12.2 to 13.6 by axis.", "Only the nearest neighbours are listed, so longer bonds may be left out.", "The remaining notes are on the crystal's structure and ground state.", "The gap in r²SCAN is typically 20 to 30% too narrow, by our tests."], "caution": "Some of these results are doubtful; see the notes after them.", "structure": {"cell": {"a": 9.444, "c": 10.956}, "sites": [["Y", "18f", 0.0412, 0.267, 0.2058], ["Sc", "3a", 0, 0, 0], ["Sc", "3b", 0, 0, 0.5], ["O", "18f", 0.0278, 0.1856, 0.8797], ["O", "18f", 0.0274, 0.2092, 0.4033]], "relaxed_in": "r²SCAN", "starting_structure": "a calculated one from the Materials Cloud three-dimensional crystals database, as copied in the data set Massive Atomic Diversity"}, "values": {"host_band_gap_eV": 7.54, "stable_charges": [1, 0, -1, -2, -3], "transition_levels": [{"charges": "+1/0", "above_valence_band_eV": 6.6, "below_conduction_band_eV": 0.94}, {"charges": "0/-1", "above_valence_band_eV": 6.7, "below_conduction_band_eV": 0.84}, {"charges": "-1/-2", "above_valence_band_eV": 6.96, "below_conduction_band_eV": 0.59}, {"charges": "-2/-3", "above_valence_band_eV": 7.47, "below_conduction_band_eV": 0.07}], "capture_of_a_carrier": {"charge_before": 0, "captures": "hole", "zero_phonon_line_eV": 6.6, "relaxation_energy_eV": 1.23, "mean_phonon_energy_meV": 69, "huang_rhys_factor": 17.8, "classical_barrier_to_nonradiative_capture_eV": 5.85, "emission_peak_if_radiative_eV": 5.37, "emission_width_at_300_K_eV": 0.74}}, "ground_state": {"method": "r²SCAN", "program": "our DFT code", "energy_above_hull_meV_per_atom": 0, "magnetic_order": "none"}, "notes_on_the_results": {"notes": ["VASP then relaxed the perfect cell and six of the defect's structures in DD-RSH-CAM, on the same lattice. The perfect cell's atoms moved by up to 0.02 Å, which gained 0.05 eV, and the defect's structures were given the same moves beforehand. The valence-band top is the perfect cell's highest level, moved by r²SCAN's step from its k-point to the true top. The gap of 7.54 eV is DD-RSH-CAM's by our DFT code on r²SCAN's structure, less the 0.03 eV by which relaxing narrowed it at the cell's k-point. DD-RSH-CAM's share of exact exchange falls from 100% at short range to 26% at long range, which is the inverse of the crystal's electronic permittivity, and is half way between at 0.3 Å.", "With r²SCAN, VASP also relaxed the states that are stable or nearly so in a larger supercell, of 180 atoms whose images lie 14.5 Å apart, and corrected them likewise. That changed their energies by −0.01 eV at +1, −0.01 eV at 0, +0.11 eV at −1, +0.15 eV at −2 and +0.40 eV at −3. DD-RSH-CAM wasn't run in that cell, and its energies at those charges are given the same changes.", "As the Fermi level rises through the gap, the defect's charge goes from +1 to 0, then −1, then −2, then −3. (+1/0) lies 6.60 eV above the valence-band top and 0.94 eV below the conduction-band bottom. (0/−1) lies 6.70 eV above the valence-band top and 0.84 eV below the conduction-band bottom. (−1/−2) lies 6.96 eV above the valence-band top and 0.59 eV below the conduction-band bottom. (−2/−3) lies 7.47 eV above the valence-band top and 0.07 eV below the conduction-band bottom.", "Counting from the valence-band top, the study from r²SCAN's energies, in HSE06's gap of 6.2 eV, has (+1/0) at 5.12 eV; (0/−2) unsettled at 5.90 eV. That puts (+1/0) 1.10 eV below HSE06's conduction-band bottom. That study's energy at a charge of 0 isn't plain r²SCAN's, whose self-interaction tends to spread a carrier. The trapped electron's energy is taken from its orbital, as calculated in the same structure without that carrier. Not all of that study's levels are settled.", "At a charge of +1, it has 6 O at 2.05 to 2.18 Å, where Y had 6 O at 2.22 to 2.34 Å. At a charge of 0, with one unpaired electron and 82% of the atoms' spin on one Zr, it has 6 O at 2.07 to 2.32 Å, where Y had 6 O at 2.22 to 2.34 Å. At a charge of −1, it has 5 O at 2.05 to 2.23 Å, where Y had 6 O at 2.22 to 2.34 Å (of which 1 O is now 2.87 Å away), and lies 0.4 Å off the site. At a charge of −2, with one unpaired electron and 59% of the atoms' spin on one Zr, it has 5 O at 2.09 to 2.40 Å, where Y had 6 O at 2.22 to 2.34 Å (of which 1 O is now 3.06 Å away), and lies 0.5 Å off the site. At a charge of −3, it has 5 O at 2.06 to 2.21 Å, where Y had 6 O at 2.22 to 2.34 Å (of which 1 O is now 2.77 Å away), and lies 0.4 Å off the site.", "The defect's own relaxation in DD-RSH-CAM gained 0.01 eV at +1, 0.02 eV at 0, 0.04 eV at −1, 0.04 eV at −2 and 0.06 eV at −3. With self-interaction taken out, the study in r²SCAN traps an electron 1.10 eV from the conduction-band bottom, at a charge of 0. Methods can differ by half an eV or more on such a carrier, even on one structure.", "At a charge of 0 the defect can capture a hole from the valence-band top, which frees 6.60 eV. The atoms then move, by 1.6 amu^½ Å in mass-weighted distance, and give 1.23 eV to phonons, so the emission peaks at 5.37 eV. Of that relaxation, 0.37 eV is the correction for the cell's size, mostly for the ions' polarisation beyond it. The motion and its forces are only those within the cell. By the forces that set off that motion, the phonons' mean energy is 69 meV, and so the Huang–Rhys factor is 18. That makes the band 0.69 eV wide at half its height in the cold, and 0.74 eV at 300 K. The two states' parabolas cross 5.9 eV up, which is the classical barrier to capture without light. Any error in DD-RSH-CAM's gap passes into these energies. Stiff modes rule the phonons' mean energy, so the Huang–Rhys factor is a lower bound. This hybrid's light wasn't checked against measurement.", "Where Zr has a partly filled d or f shell, its levels are less sure, since its starting structures and spins are r²SCAN's, and a hybrid too can misplace such a shell. That near the conduction-band bottom, and at so high a charge, (−2/−3) may not lie in the gap at all, given the error of the correction for the cell's size.", "The charge 0 is stable by only 0.05 eV, which is within this method's error, so it may not be stable at all. In the study in r²SCAN, the last electron at a charge of −1, −2 and −3 is bound hardly more deeply, if at all, than one that traps itself in the perfect crystal, which gains 0.56 eV with its self-interaction avoided. So it may belong or pass to the host, and those charges may not be stable. In our tests on nine oxides of Zn, Cd or main-group metals, DD-RSH-CAM's gap was always wider than the measured one, by 0.7 eV on average. So this gap may be too wide, and levels may lie nearer one edge or both than is given."]}, "run_times": {"this_property": ["Our DFT code, r²SCAN DFPT permittivity and Born charges with their ground state (20 atoms, 54 k-points, further k-points of its own for the field's response): 11 s on 16 vCPUs (AMD EPYC).", "Our DFT code, RPA@r²SCAN dielectric matrix at one q-point with its ground state (20 atoms, 4 k-points, 1,177 empty bands, 150 eV screening cutoff): 27 s on 16 vCPUs (AMD EPYC).", "Our DFT code, DD-RSH-CAM single point (20 atoms, 3×3×3 k-mesh): 38 s on 16 vCPUs (AMD EPYC).", "Our DFT code, DD-RSH-CAM's screened stand-in single point with band energies (20 atoms, 3×3×3 k-mesh, bands at 6 k-points): 99 s on 16 vCPUs (AMD EPYC).", "Our DFT code, r²SCAN single point (20 atoms, 54 k-points): 10 s on 4 vCPUs (Intel Xeon 6975P-C).", "Our DFT code, HSE06 single point with band energies (20 atoms, 3×3×3 k-mesh, bands at 6 k-points): 87 s on 16 vCPUs (AMD EPYC).", "Our DFT code, r²SCAN single point with band energies (20 atoms, 81 k-points, bands at 4 k-points): 8 s on 4 vCPUs (AMD EPYC 9R45).", "Our DFT code, r²SCAN DFPT Γ-point phonons, permittivity and Born charges with their ground state (20 atoms, 54 k-points, further k-points of its own for the field's response): 1.7 min on 16 vCPUs (Intel Xeon).", "pydefect, finite-size charge corrections, 54 runs: 2 to 4 s each on 4 vCPUs, summing to 2.4 min.", "Its runs, timed or not, include those on the perfect crystal, and the semilocal search for the defect's structures."]}}